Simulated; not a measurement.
{"formula": "Ba2GeAs2", "space_group": "P2_1/c", "property": "relaxed structure and formation energy", "method": {"name": "r²SCAN+rVV10", "program": "dft", "known_error": "On compounds with a large volume per atom in our tests, it missed measured formation enthalpies by 0.06 eV per atom and volumes by 1.7% on average. Its competing phases and elements may have used any of our builds. Put on one zero, their energies agreed within 0.13 meV per atom in nine of ten, but about one magnetic run in fifty ended in another state."}, "notes": ["A learned potential took the relaxation's first steps, and DFT finished it. No distortion of lower symmetry was looked for, except any that an order of spins or orbitals brings, so the crystal may be unstable against one.", "The hull is built from a list of measured and predicted phases of these elements, in the same method. Most of those were relaxed by a learned potential and then loosely by DFT, which in a few left the potential's cell as it was.", "A label such as Ba1 counts that element's sites, in the structure's order.", "The formation energy is relative to bcc Ba, diamond Ge and grey As.", "Our list of phases has no other structure of this formula, so none was compared."], "caution": "Some of these results are doubtful; see the notes after them.", "values": {"formation_energy_eV_per_atom": -1.112, "energy_above_hull_meV_per_atom": 0, "cohesive_energy_eV_per_atom": 4.04, "band_gap_eV": 0.68, "gap_is_direct": false, "least_direct_gap_eV": 0.91, "density_g_per_cm3": 5.29, "volume_Å3_per_atom": 31.19, "magnetic_order": "none", "dimensions_of_bonding": 3, "is_polar": false, "nearest_neighbours_Å": {"Ge–As": 2.39, "Ba–As": 3.27}, "neighbours": {"Ba1": "6 As at 3.28 to 3.47 Å [BaAs₆ octahedron, angles 80 to 101°]", "Ba2": "6 As at 3.27 to 3.65 Å, 2 Ge at 3.39 Å and 1 Ba at 3.57 Å [BaAs₆ trigonal prism]", "Ge": "2 As at 2.39 and 2.40 Å and 1 Ge at 2.44 Å", "As1": "1 Ge at 2.40 Å and 6 Ba at 3.27 to 3.65 Å", "As2": "1 Ge at 2.39 Å and 6 Ba at 3.28 to 3.62 Å"}, "lowest_mixture_of_other_formulas": [{"formula": "Ba4GeAs4", "space_group": "P-43n", "share_of_atoms": 0.9, "formation_energy_eV_per_atom": -1.21, "structure_is_from": "the Materials Project"}, {"formula": "Ge", "share_of_atoms": 0.1}], "energy_above_that_mixture_meV_per_atom": -23}, "structure": {"cell": {"a": 8.743, "b": 9.69, "c": 7.662, "beta": 106.04}, "sites": [["Ba", "4e", 0.0034, 0.1418, 0.2577], ["Ba", "4e", 0.4824, 0.6625, 0.1022], ["Ge", "4e", 0.3604, 0.0318, 0.9756], ["As", "4e", 0.2363, 0.6003, 0.6637], ["As", "4e", 0.2436, 0.099, 0.6671]], "relaxed_in": "r²SCAN+rVV10", "before_relaxation": {"source": "a calculated one from the Materials Project", "space_group": "P2_1/c", "cell": {"a": 8.838, "b": 9.801, "c": 7.739, "beta": 106.11}, "sites": [["Ba", "4e", 0.0034, 0.1398, 0.2574], ["Ba", "4e", 0.4808, 0.6635, 0.1026], ["Ge", "4e", 0.3614, 0.0317, 0.976], ["As", "4e", 0.237, 0.599, 0.6622], ["As", "4e", 0.2447, 0.0993, 0.6702]]}}, "notes_on_the_results": {"notes": ["With a gap as narrow as this crystal's, r²SCAN+rVV10 can put the wrong valley lowest, as it does in Ge.", "Through its 6 As, Ba1 shares a face with 1 Ba, edges with 9 Ba, and corners with 9 Ba (Ba–As–Ba 122 to 177°). Through its 6 As, Ba2 shares faces with 2 Ba, edges with 7 Ba, and corners with 9 Ba (Ba–As–Ba 122 to 177°). That count leaves out Ge.", "The relaxed crystal is itself among the listed phases, one from the Materials Project, and the Materials Project or the COD lists a sample in its space group.", "No moments survive from a start with parallel spins.", "The band gap is indirect, from Γ to a point near k = (0.13, 0, −0.35). At their nearest, the two edges' k-points lie 0.29 Å⁻¹ apart. The least direct gap lies at a point near k = (0.13, 0, −0.28). Here k is in the reciprocal axes of the conventional cell.", "At its size, the gap in r²SCAN+rVV10 is typically 20 to 40% too narrow, by our tests, and can be under half the real one."]}, "run_times": {"relaxation_and_ground_state": ["r²SCAN+rVV10 single point, 2 runs (20 atoms): 14 s (72 k-points) and 16 s (16 k-points, spin-polarised) on 16 vCPUs (AMD EPYC).", "r²SCAN+rVV10 relaxation (20 atoms, 36 k-points, 6 steps): 22 s on 16 vCPUs (AMD EPYC).", "r²SCAN+rVV10 single point with band energies, 3 runs (20 atoms, 40 k-points): from 13 s (bands at 18 k-points) to 32 s (bands at 99 k-points) on 16 vCPUs (AMD EPYC), summing to 60 s.", "Together these used 30 vCPU-minutes."]}}